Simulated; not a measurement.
{"material": "amorphous SiO₂/largely crystalline HfO₂ with an oxide layer of 50% Be and 50% Tm", "family": "dipole layers between amorphous silica and largely crystalline hafnia", "design": {"dopant": "Be", "codopant": "Tm", "share": 50}, "added_cations_1e14_per_cm2": {"Be": 3.63, "Tm": 3.63}, "method": "Learned potentials made this structure. NEP89 quenched the two films, and PET-MAD relaxed them, and then, with every mass set to 25 u, melted the middle of the stack at 5000 K, held it at 3200 K for 4.5 ps, cooled it to 1400 K in 9 ps and then to 100 K, and relaxed it. r²SCAN in our DFT code at 500 eV (PAW, Γ point, dipole correction) then relaxed it for up to 12 steps, towards 0.12 eV/Å. Atoms tagged 0 stayed where the potentials put them, and those tagged 2 moved as one body. The undoped stacks' and crystalline oxides' values were calculated beforehand in our DFT code, with the same PAW files. A threshold shift is the vacuum step of a blank, which is the same stack with a layer of HfO₂, less this stack's. The learned potential is poor for open 4f shells, so it melted Lu in place of Tm, and only the DFT relaxation tells the two apart. There Tm is trivalent, with its 4f electrons held in the core, so their levels are left out of the gap.", "check_against_measurements": "This method missed its check: for six elements, differences between mean shifts were 0.32 V off, where 0.25 was allowed and predicting no change gives 0.44. That supports a large change's direction, and not its size. The other quantities are unchecked. No measured shift was compared for Be. No measured shift was compared for Tm.", "limits": "There is no silicon channel, gate metal or fixed charge, and the layer was put at the interface by hand. The potentials have no explicit long-range electrostatics. PET-MAD's energies favour large dipoles more than r²SCAN's do, so it probably exaggerates differences between layers. The slab's free faces can set its gap. The melt's height is fixed by an assumed volume for each oxide, which the added thickness mostly repeats.", "note": "This is one small glass. Its step scatters from glass to glass by 0.6 to 1.2 V, depending on the layer, so only the mean of many is a prediction. A state's shares are as our DFT code divides it among the atoms, and another division would give other shares.", "caution": "Some of these results are doubtful; see the notes after them.", "zero_of_the_shifts": "The blank only adds HfO₂ to HfO₂, which should shift nothing, yet its vacuum step lies 0.26 ± 0.05 V from that of the stack with no layer, for an unknown cause. So the zero of these shifts is unsure by about that much, and those from the blank were mostly more negative than the measured ones. This layer's mean shift is negative from the blank and positive from the stack with no layer, so the calculation doesn't show which way it moves a threshold.", "threshold_shift_of_all_cells_V": {"mean": -0.06, "standard_error": 0.083, "cells": 127, "mean_from_the_stack_with_no_layer": 0.203}, "r2SCAN": {"vacuum_step_hafnia_less_silica_eV": -2.556, "slab_gap_eV": 3.676, "highest_filled_state_shares": {"O": 0.95, "Si": 0.04, "Hf": 0.0, "Tm": 0.0, "Be": 0.02}, "lowest_empty_state_shares": {"O": 0.39, "Si": 0.0, "Hf": 0.61, "Tm": 0.0, "Be": 0.0}, "threshold_shift_V": 0.765, "largest_force_left_eV_per_angstrom": 0.052, "dopants": {"Be": {"effective_coordination_number": 3.09, "oxygen_bond_angstrom": 1.574, "share_of_its_oxygens_on_Si": 0.5, "share_of_its_oxygens_on_Hf": 0.4}, "Tm": {"effective_coordination_number": 5.69, "oxygen_bond_angstrom": 2.239, "share_of_its_oxygens_on_Si": 0.15, "share_of_its_oxygens_on_Hf": 0.9}}, "Si_O_Si_bridges": 42, "oxygens_on_one_Si": 12, "O_O_bonds": 0}, "structure_from_the_learned_potentials": {"cell_angstrom": [10.5, 10.5, 28.0], "elements": "O O Si O Si O Si O O O O Si O Si O O Si O O O O O O Si O O O O Si O O O Si Si Si O O Si O O Si O Si O O Si Si O O Si O Si Si O Si Si O O O O O O O O O O O Si O O Si Si Hf O O Hf O Hf Hf O O O O O O Hf O Hf O O O O O Hf Hf O Hf Hf O O Hf Hf O O Hf Hf Hf O O Hf O Hf O O O O O O Hf Hf O O O Hf O Hf O O O O O O O O O O O O Hf O O O Hf Hf Tm Be O O O Tm O Be O Be Tm O O Be Tm O O O", "tags": "111000110001001010101111110011110111101001001100010100001011100110110101222222112212222211212222122111211211212111222212121211211121111121121121111111111111111111", "positions_angstrom": [[6.962, 2.36, 10.109], [3.443, 5.996, 9.602], [0.609, 6.176, 10.893], [10.055, 2.446, 8.856], [4.059, 4.326, 5.906], [10.076, 6.903, 7.697], [2.268, 6.518, 13.706], [6.591, 10.356, 10.988], [9.13, 8.247, 5.819], [6.52, 6.773, 7.66], [8.006, 0.011, 5.751], [4.139, 7.33, 10.316], [5.602, 4.932, 5.84], [1.937, 6.441, 5.598], [1.056, 7.201, 9.674], [5.473, 0.71, 6.488], [5.219, 6.717, 13.172], [7.048, 4.171, 7.892], [4.824, 6.751, 11.63], [9.766, 10.467, 7.604], [8.991, 0.251, 9.989], [5.315, 7.948, 9.416], [3.158, 8.565, 10.729], [3.278, 1.513, 9.382], [5.407, 4.41, 9.664], [9.654, 6.487, 11.508], [3.003, 5.303, 5.06], [2.064, 6.485, 7.223], [9.083, 2.504, 12.882], [6.593, 5.86, 13.235], [3.126, 3.149, 9.602], [8.883, 4.031, 13.259], [3.913, 1.186, 6.332], [8.061, 9.713, 10.798], [6.923, 3.827, 9.455], [2.968, 10.169, 12.921], [1.691, 6.266, 12.188], [9.46, 9.825, 6.114], [8.384, 4.341, 10.039], [7.665, 1.368, 7.945], [1.809, 9.397, 5.855], [7.869, 8.279, 9.943], [6.841, 5.403, 6.837], [6.835, 9.361, 7.864], [8.708, 9.609, 12.308], [9.821, 3.511, 10.143], [6.793, 7.977, 8.719], [0.389, 10.054, 5.33], [3.007, 0.001, 5.623], [2.666, 9.628, 14.428], [3.948, 2.685, 5.613], [3.871, 4.514, 9.036], [1.074, 7.456, 8.058], [0.328, 6.162, 5.293], [9.141, 1.09, 8.62], [9.542, 6.713, 6.171], [3.913, 9.856, 15.504], [3.537, 4.511, 7.386], [4.801, 1.023, 9.567], [5.237, 1.93, 11.998], [0.494, 4.638, 10.277], [3.166, 1.264, 7.778], [1.465, 8.93, 7.418], [9.822, 2.516, 11.443], [3.836, 6.058, 13.874], [2.218, 7.992, 5.093], [3.071, 1.327, 17.148], [5.889, 1.293, 10.701], [8.254, 5.712, 6.057], [2.368, 0.583, 10.4], [6.946, 0.243, 6.994], [2.274, 9.764, 11.432], [9.852, 8.74, 22.503], [2.848, 2.243, 20.934], [8.097, 4.647, 22.93], [8.1, 0.833, 21.414], [9.846, 2.245, 20.931], [4.599, 0.833, 21.418], [2.847, 2.428, 18.883], [9.669, 7.727, 13.683], [2.848, 7.49, 20.918], [1.1, 9.885, 22.935], [8.151, 8.891, 19.139], [8.103, 9.889, 22.936], [9.85, 4.963, 21.115], [6.35, 8.742, 22.507], [6.348, 10.217, 21.125], [1.101, 6.078, 21.398], [8.226, 1.181, 19.118], [10.26, 5.88, 17.322], [4.596, 9.888, 22.94], [9.954, 1.198, 16.93], [9.855, 7.491, 20.915], [2.85, 3.496, 22.516], [6.349, 3.499, 22.511], [8.097, 2.203, 22.887], [9.858, 2.381, 18.703], [9.848, 3.497, 22.513], [9.851, 10.217, 21.119], [4.447, 0.972, 19.329], [4.585, 5.14, 17.494], [4.734, 2.388, 15.995], [4.601, 2.201, 22.891], [1.104, 1.042, 19.146], [6.528, 7.767, 18.725], [1.1, 0.832, 21.413], [8.102, 5.472, 17.021], [1.102, 6.804, 19.341], [1.099, 7.442, 22.873], [9.722, 7.49, 18.782], [1.1, 4.641, 22.931], [8.566, 5.973, 13.172], [8.732, 5.77, 15.199], [6.218, 9.196, 17.079], [6.35, 4.964, 21.11], [8.102, 7.448, 22.869], [6.345, 2.244, 20.931], [2.851, 4.961, 21.117], [2.941, 7.493, 18.854], [8.1, 6.082, 21.396], [8.429, 3.666, 18.105], [4.601, 4.645, 22.932], [8.099, 6.233, 19.203], [2.849, 8.739, 22.506], [2.582, 9.232, 17.884], [4.477, 10.17, 17.733], [1.095, 2.198, 22.888], [4.574, 6.219, 19.274], [1.293, 5.842, 14.853], [5.521, 8.151, 13.8], [6.352, 7.494, 20.917], [1.401, 10.314, 15.231], [2.874, 6.233, 17.282], [10.437, 9.0, 17.434], [0.373, 3.268, 15.776], [4.483, 3.587, 18.796], [4.603, 7.448, 22.869], [6.222, 6.307, 17.246], [1.361, 4.679, 16.576], [2.849, 10.216, 21.122], [4.724, 8.701, 19.067], [5.837, 1.203, 17.166], [4.6, 6.08, 21.396], [1.234, 0.044, 17.19], [8.33, 10.005, 17.229], [10.038, 8.725, 12.506], [1.203, 3.565, 18.44], [3.32, 3.887, 16.307], [7.709, 1.584, 12.965], [10.229, 7.41, 15.605], [8.458, 7.584, 17.02], [6.169, 1.837, 13.138], [6.015, 3.795, 16.649], [8.586, 0.288, 13.7], [6.506, 2.547, 18.714], [9.801, 1.514, 14.01], [5.527, 1.491, 14.482], [10.212, 1.975, 15.439], [6.008, 9.767, 14.881], [8.097, 10.159, 15.057], [0.804, 9.251, 11.811], [2.166, 8.068, 14.274]]}, "structure_after_r2SCAN": {"cell_angstrom": [10.5, 10.5, 28.0], "elements": "O O Si O Si O Si O O O O Si O Si O O Si O O O O O O Si O O O O Si O O O Si Si Si O O Si O O Si O Si O O Si Si O O Si O Si Si O Si Si O O O O O O O O O O O Si O O Si Si Hf O O Hf O Hf Hf O O O O O O Hf O Hf O O O O O Hf Hf O Hf Hf O O Hf Hf O O Hf Hf Hf O O Hf O Hf O O O O O O Hf Hf O O O Hf O Hf O O O O O O O O O O O O Hf O O O Hf Hf Tm Be O O O Tm O Be O Be Tm O O Be Tm O O O", "tags": "111000110001001010101111110011110111101001001100010100001011100110110101222222112212222211212222122111211211212111222212121211211121111121121121111111111111111111", "positions_angstrom": [[7.028, 2.38, 10.083], [3.451, 6.003, 9.565], [0.676, 6.145, 10.821], [10.055, 2.446, 8.856], [4.059, 4.326, 5.906], [10.076, 6.903, 7.697], [2.384, 6.48, 13.583], [6.6, 10.397, 11.001], [9.13, 8.247, 5.819], [6.52, 6.773, 7.66], [8.006, 0.011, 5.751], [4.153, 7.331, 10.262], [5.602, 4.932, 5.84], [1.937, 6.441, 5.598], [1.086, 7.23, 9.664], [5.473, 0.71, 6.488], [5.31, 6.638, 13.068], [7.048, 4.171, 7.892], [4.883, 6.733, 11.544], [9.766, 10.467, 7.604], [9.001, 0.255, 9.986], [5.308, 7.987, 9.377], [3.172, 8.555, 10.684], [3.305, 1.536, 9.364], [5.424, 4.421, 9.666], [9.713, 6.409, 11.422], [3.003, 5.303, 5.06], [2.064, 6.485, 7.223], [9.194, 2.508, 12.812], [6.662, 5.751, 13.124], [3.149, 3.16, 9.604], [8.984, 4.021, 13.223], [3.913, 1.186, 6.332], [8.055, 9.729, 10.777], [6.948, 3.855, 9.454], [3.116, 10.154, 12.822], [1.78, 6.227, 12.088], [9.46, 9.825, 6.114], [8.419, 4.368, 10.029], [7.665, 1.368, 7.945], [1.809, 9.397, 5.855], [7.856, 8.282, 9.96], [6.841, 5.403, 6.837], [6.835, 9.361, 7.864], [8.747, 9.638, 12.269], [9.861, 3.539, 10.088], [6.793, 7.977, 8.719], [0.389, 10.054, 5.33], [3.007, 0.001, 5.623], [2.828, 9.581, 14.309], [3.948, 2.685, 5.613], [3.888, 4.518, 9.025], [1.074, 7.456, 8.058], [0.328, 6.162, 5.293], [9.141, 1.09, 8.62], [9.542, 6.713, 6.171], [4.086, 9.78, 15.373], [3.537, 4.511, 7.386], [4.834, 1.063, 9.545], [5.316, 2.047, 11.95], [0.568, 4.633, 10.162], [3.166, 1.264, 7.778], [1.465, 8.93, 7.418], [9.927, 2.551, 11.386], [3.937, 5.992, 13.781], [2.218, 7.992, 5.093], [3.245, 1.29, 16.972], [5.924, 1.345, 10.666], [8.254, 5.712, 6.057], [2.403, 0.6, 10.371], [6.946, 0.243, 6.994], [2.334, 9.778, 11.375], [10.055, 8.708, 22.296], [3.052, 2.211, 20.727], [8.3, 4.615, 22.722], [8.304, 0.8, 21.207], [10.05, 2.213, 20.724], [4.802, 0.8, 21.21], [3.044, 2.418, 18.687], [9.736, 7.728, 13.542], [3.052, 7.458, 20.71], [1.303, 9.852, 22.728], [8.338, 8.864, 18.994], [8.306, 9.857, 22.728], [10.054, 4.931, 20.908], [6.554, 8.709, 22.3], [6.552, 10.185, 20.918], [1.305, 6.046, 21.19], [8.425, 1.16, 18.926], [10.431, 5.88, 17.16], [4.8, 9.856, 22.733], [10.147, 1.177, 16.776], [10.058, 7.459, 20.708], [3.054, 3.464, 22.308], [6.553, 3.467, 22.304], [8.301, 2.171, 22.68], [10.06, 2.388, 18.511], [10.052, 3.465, 22.306], [10.055, 10.185, 20.912], [4.636, 0.955, 19.135], [4.765, 5.126, 17.28], [4.881, 2.359, 15.83], [4.805, 2.169, 22.684], [1.303, 1.027, 18.968], [6.736, 7.744, 18.518], [1.303, 0.8, 21.206], [8.288, 5.451, 16.861], [1.307, 6.759, 19.145], [1.303, 7.41, 22.666], [9.92, 7.468, 18.595], [1.304, 4.609, 22.724], [8.634, 5.944, 13.061], [8.9, 5.793, 15.057], [6.414, 9.178, 16.919], [6.553, 4.932, 20.902], [8.306, 7.416, 22.662], [6.548, 2.211, 20.723], [3.055, 4.929, 20.91], [3.136, 7.46, 18.654], [8.304, 6.049, 21.188], [8.606, 3.638, 17.927], [4.805, 4.613, 22.724], [8.293, 6.199, 19.019], [3.053, 8.707, 22.298], [2.758, 9.208, 17.735], [4.663, 10.129, 17.558], [1.299, 2.166, 22.681], [4.763, 6.176, 19.067], [1.398, 5.821, 14.719], [5.653, 8.057, 13.71], [6.555, 7.462, 20.71], [1.566, 10.277, 15.096], [3.062, 6.226, 17.07], [10.608, 8.992, 17.288], [0.502, 3.255, 15.673], [4.677, 3.564, 18.591], [4.807, 7.415, 22.662], [6.411, 6.27, 17.057], [1.511, 4.673, 16.426], [3.053, 10.183, 20.914], [4.915, 8.66, 18.882], [6.009, 1.174, 16.983], [4.804, 6.048, 21.189], [1.417, 0.018, 17.047], [8.504, 10.03, 17.122], [10.093, 8.778, 12.435], [1.379, 3.558, 18.308], [3.447, 3.839, 16.176], [7.815, 1.603, 12.906], [10.383, 7.445, 15.431], [8.611, 7.575, 16.886], [6.285, 1.869, 13.047], [6.174, 3.76, 16.442], [8.715, 0.302, 13.606], [6.691, 2.52, 18.507], [9.948, 1.498, 13.893], [5.644, 1.412, 14.349], [10.377, 1.949, 15.309], [6.189, 9.72, 14.708], [8.273, 10.162, 14.965], [0.868, 9.301, 11.8], [2.3, 8.032, 14.149]]}, "notes_on_the_results": {"known_limit": "Where our DFT code holds a lanthanide's 4f shell in the core, it uses pslibrary's PAW files with an added f projector. That projector was set by agreement with VASP, so a repeat in VASP isn't wholly independent. "}, "run_times": ["melt and quench of 2 cells with the learned potential PET-MAD, 64 runs (162 atoms): 2,083 to 5,245 s each on 4 vCPUs (AMD EPYC, Intel Xeon).", "r²SCAN relaxation in our DFT code, 128 runs (162 atoms): 116 to 1,040 s each on 16 vCPUs (AMD EPYC, Intel Xeon).", "HSE06 single point in our DFT code, 4 runs (162 atoms): 441 to 1,067 s each on 16 vCPUs (AMD EPYC, Intel Xeon)."]}